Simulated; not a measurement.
{"formula": "Sr2SmNbO6", "space_group": "P2_1/c", "property": "dielectric response", "method": {"name": "r²SCAN perturbation theory, at 0 K", "program": "our DFT code", "known_error": "In our tests against measurements, in r²SCAN, electronic permittivities under 5, in transition metals' compounds, were typically 10% off (4 crystals), and static ones from 20 to 40 were 16% off (20, mostly measured at room temperature); in oxides with 4f in the core, three electronic ones were within 7%."}, "notes": ["The indices and the reflectance, at normal incidence, hold well below the gap and above the vibrations, and the polarisability is by Clausius and Mossotti's relation. A single permittivity is a mean over directions, and the single index and the reflectance follow from the mean electronic permittivity. The principal indices are listed lowest first, and the birefringence is their spread.", "Tensors have x along a and y in the plane of a and b, and a Born tensor is that of the atom at its site's listed position, with a row for each direction of the field. An element's sites are numbered in the structure's order.", "The listed frequencies are harmonic, at Γ and transverse, with each degenerate set given once. Stability away from Γ wasn't calculated.", "The remaining notes are on the crystal's structure and ground state.", "Sm is calculated as trivalent, with its 4f electrons held in the core, so their moment and levels are left out. Its PAW file is pslibrary's, regenerated with an added f projector that was set by agreement with VASP.", "Sm's empty 4f level may really lie below the conduction band, and narrow the gap.", "The gap in r²SCAN is usually too narrow, unless a real 4f level lies inside it."], "caution": "The crystal's structure or ground state is in some doubt; see the notes after the results.", "values": {"static_permittivity": 34.5, "electronic_permittivity": 4.29, "ionic_permittivity": 30.2, "refractive_index": 2.07, "principal_refractive_indices": [2.063, 2.074, 2.077], "birefringence": 0.014, "reflectance_below_the_gap": 0.122, "electronic_polarisability_Å3_per_formula_unit": 18.1, "static_permittivity_tensor": [[31.1, 0, 1.4], [0, 32.4, 0], [1.4, 0, 40.1]], "electronic_permittivity_tensor": [[4.3, 0, -0.01], [0, 4.31, 0], [-0.01, 0, 4.26]], "born_charges_e": [{"site": "Sr", "mean": 2.46, "tensor": [[2.52, -0.13, -0.06], [-0.17, 2.46, 0.05], [0.02, 0.1, 2.4]]}, {"site": "Sm", "mean": 4.72, "tensor": [[4.69, -0.38, 0.57], [0.26, 4.76, 0.09], [-0.42, 0.22, 4.7]]}, {"site": "Nb", "mean": 6.92, "tensor": [[6.92, -0.32, -0.44], [0.11, 6.93, -0.1], [0.25, -0.17, 6.91]]}, {"site": "O1", "mean": -2.76, "tensor": [[-2.01, -0.02, -0.38], [-0.1, -1.75, 0.15], [-0.35, 0.13, -4.53]]}, {"site": "O2", "mean": -2.76, "tensor": [[-3.41, 1.36, 0.2], [1.35, -3.04, -0.08], [0.22, -0.08, -1.83]]}, {"site": "O3", "mean": -2.76, "tensor": [[-2.91, -1.32, 0.18], [-1.37, -3.52, 0.31], [0.19, 0.34, -1.85]]}], "infrared_active_frequencies_cm-1": [82, 82, 93, 102, 109, 114, 117, 141, 147, 154, 161, 164, 174, 193, 201, 225, 241, 241, 251, 272, 304, 313, 315, 323, 359, 369, 428, 458, 466, 473, 477, 491, 499], "permittivity_that_each_adds": [0.18, 2.15, 0.69, 2.41, 0.01, 1.95, 0.11, 0.92, 0.42, 3.64, 3.36, 4.51, 0.31, 0.97, 0.49, 0.01, 0.36, 0.13, 0.28, 1.17, 0.69, 1.48, 0.99, 0.86, 0.08, 0.02, 0.0, 0.09, 0.56, 0.2, 0.62, 0.53, 0.01], "other_optical_frequencies_cm-1": [109, 110, 117, 123, 140, 148, 161, 181, 184, 219, 274, 281, 346, 373, 400, 411, 415, 444, 528, 536, 542, 673, 758, 769], "highest_polar_longitudinal_frequency_cm-1": 690}, "measured": ["Measured: static permittivity 31.8 (ceramic, at 8.1 GHz)."], "structure": {"cell": {"a": 5.845, "b": 5.969, "c": 10.15, "beta": 124.89}, "sites": [["Sr", "4e", 0.2599, 0.0428, 0.7491], ["Sm", "2a", 0, 0, 0], ["Nb", "2d", 0.5, 0, 0.5], ["O", "4e", 0.1789, 0.0313, 0.2695], ["O", "4e", 0.2712, 0.6898, 0.0454], ["O", "4e", 0.3653, 0.2258, 0.0515]], "relaxed_in": "r²SCAN", "starting_structure": "a calculated one from the Materials Project"}, "ground_state": {"method": "r²SCAN", "program": "our DFT code", "energy_above_hull_meV_per_atom": 0, "magnetic_order_without_4f_moments": "none"}, "notes_on_the_results": {"notes": ["Of the 30.2 that the ions add to the mean permittivity, 4.51 comes from the vibration at 164 cm⁻¹ (kinetic energy 46% O and 41% Sm), 3.64 from that at 154 cm⁻¹ (51% O, 25% Sm, 13% Nb and 11% Sr) and 3.36 from that at 161 cm⁻¹ (57% Sm, 28% O and 11% Sr). The lowest vibration that adds 0.1 or more is at 82 cm⁻¹ (43% Sm, 35% Sr and 15% O), and adds 0.18. The polar vibrations' mean frequency, weighted by what each adds and taken over inverse squares, is 144 cm⁻¹.", "The lowest optical vibration's kinetic energy is 43% Sm, 35% Sr and 15% O, and the highest one's 100% O.", "The structure's symmetry forbids piezoelectricity.", "The remaining notes are on the crystal's structure and ground state.", "Learned potentials relaxed some other structures of this formula and put them higher, and DFT didn't calculate them, so one may still be lower."]}, "run_times": {"this_property": ["Our DFT code, r²SCAN DFPT Γ-point phonons, permittivity and Born charges with their ground state (20 atoms, 36 k-points, 144-point k-mesh for the field's response in a reduced basis): 7.3 min on 16 vCPUs (Intel Xeon)."]}}